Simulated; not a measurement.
{"formula": "BaFe2Ga3", "space_group": "Cmcm", "property": "plasma frequency and Fermi velocity", "method": {"name": "r²SCAN", "program": "The DFT code and BoltzTraP2 26.3.1", "known_error": "In our tests on 28 metals, its plasma frequencies missed the measured ones by 13% in the median and were mostly too high, most of all in the magnets Fe and FeSn, at 1.7 and 2.6 times the measured."}, "notes": ["BoltzTraP2 interpolated the bands from 396 irreducible k-points. The sums over the Fermi surface are at 300 K, without spin–orbit coupling. The plasma frequency is Drude's, unscreened. All electrons are taken to have one mean free path λ, which isn't calculated. Correlations that make electrons heavier are left out.", "These are the figures of the magnetic order that is given, and can change much with that order.", "The remaining notes are on the crystal's structure and ground state.", "r²SCAN puts the magnetic metals Cr, Fe and Co too low in energy beside many of their compounds, so one that has been made can seem unstable, most of all where that element is among its competing phases.", "r²SCAN can give a metal moments that are too large, or that the real one lacks, and can choose the wrong order."], "structure": {"cell": {"a": 10.845, "b": 8.279, "c": 5.098}, "sites": [["Ba", "4c", 0, 0.1557, 0.25], ["Fe", "8e", 0.3011, 0, 0], ["Ga", "4c", 0, 0.5618, 0.25], ["Ga", "8g", 0.2053, 0.7689, 0.25]], "relaxed_in": "r²SCAN", "starting_structure": "a calculated one from the Alexandria database"}, "values": {"plasma_frequency_eV": 1.8, "rms_fermi_velocity_1e5_m_per_s": 2.04, "resistivity_times_mean_free_path_1e-16_ohm_m2": 33.4, "lowest_plasma_frequency_eV": 1.47, "highest_plasma_frequency_eV": 2.3, "resistivity_times_mean_free_path_along_best_axis_1e-16_ohm_m2": 21.1, "resistivity_times_mean_free_path_along_worst_axis_1e-16_ohm_m2": 52.7}, "ground_state": {"method": "r²SCAN", "program": "dft", "energy_above_hull_meV_per_atom": 111, "magnetic_order": "antiferromagnetic"}, "notes_on_the_results": {"notes": ["The plasma frequency is 2.30 eV along c, 1.52 along a and 1.47 along b, with a root mean square of 1.80. On their own k-mesh, these sums have 0.57 states per eV and atom at the Fermi level.", "The resistivity times λ is 21.1 × 10⁻¹⁶ Ω m² along c, 42.4 along a and 52.7 along b, with a harmonic mean of 33.4."]}, "run_times": {"this_property": ["r²SCAN single point with band energies, 5 runs (12 atoms, 360 k-points, spin-polarised): from 64 s (bands at 164 k-points) to 1.8 min (bands at 64 k-points) on 16 vCPUs, summing to 7.5 min.", "BoltzTraP2, band interpolation and Boltzmann transport, 3 runs (12 atoms): from 3 s (10 bands, 64 irreducible k-points) to 4 s (12 bands, 396 irreducible k-points) on 4 vCPUs (Intel Xeon), summing to 11 s.", "Together these used 2.0 vCPU-hours."]}}